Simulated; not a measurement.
{"formula": "MgAu6Ge", "space_group": "I4/mmm", "property": "Bader charges", "method": {"name": "r²SCAN, with Bader's analysis of the density", "program": "our DFT code", "known_error": "In our tests on over 100 crystals, our DFT code's and VASP's mean charges of an element differed by 0.01 e in the median, and by about 0.3 e at most, in perchlorates, where our DFT code's match a calculation with all the electrons."}, "notes": ["Sites are numbered by element in the order of the structure's list, and are given only where an element's atoms differ by 0.05 e or more.", "A Bader charge is not an oxidation state: in a salt it's usually smaller, and in an alloy it also counts how the atoms share the space.", "Our own script averages the atoms' charges, and gives any maximum of the density on a bond between two like atoms of a non-metal or metalloid to those atoms.", "Electrons between the atoms, as in an electride, count as an atom's unless the density has a maximum there.", "The values leave out spin–orbit coupling."], "values": {"mean_charges_e": {"Mg": 1.65, "Au": -0.36, "Ge": 0.49}, "charges_of_unlike_sites_e": {"Au1": -0.22, "Au2": -0.43}, "mean_basin_volumes_Å3": {"Mg": 5.7, "Au": 20.3, "Ge": 15.3}}, "structure": {"cell": {"a": 4.983, "c": 11.474}, "sites": [["Mg", "2a", 0, 0, 0], ["Au", "4e", 0, 0, 0.2464], ["Au", "8g", 0, 0.5, 0.123], ["Ge", "2b", 0, 0, 0.5]], "relaxed_in": "r²SCAN", "starting_structure": "a calculated one from the Alexandria database"}, "ground_state": {"method": "r²SCAN", "program": "our DFT code", "energy_above_hull_meV_per_atom": 92, "magnetic_order": "none"}, "notes_on_the_results": {"notes": ["The remaining notes are on the crystal's structure and ground state.", "The crystal's relaxation began in space group Fmmm with 8 atoms in the primitive cell, and ended within 0.03 Å of the higher symmetry of space group I4/mmm."]}, "run_times": {"this_property": ["Our DFT code, r²SCAN single point with Bader charges (8 atoms, 600 k-points): 29 s on 4 vCPUs (AMD EPYC)."]}}